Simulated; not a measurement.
{"formula": "La2CuIrO6", "space_group": "P-1", "property": "relaxed structure and formation energy", "method": {"name": "r²SCAN", "program": "Our DFT code, and our DFT code for spin–orbit coupling, in r²SCAN's locally collinear form", "known_error": "On oxides and halides in our tests, it missed measured formation enthalpies by 0.07 eV per atom and volumes by 1% on average. Its competing phases and elements may have used any of our builds. Put on one zero, their energies agreed within 0.13 meV per atom in nine of ten, but about one magnetic run in fifty ended in another state."}, "notes": ["A learned potential took the relaxation's first steps, and DFT finished it. No distortion of lower symmetry was looked for, except any that an order of spins or orbitals brings, so the crystal may be unstable against one.", "The values with spin–orbit coupling rest on a further run, with no atom moved and the spins started along c. All the others leave it out. In our tests on six compounds, our DFT code and VASP differed by 0.01 eV per atom on average in the coupling's effect on the formation energy.", "The hull is built from a list of measured and predicted phases of these elements, in the same method. Most of those were relaxed by a learned potential and then loosely by DFT, which in a few left the potential's cell as it was.", "In our tests the cohesive energies of 22 transition metals missed by 0.4 eV per atom on average, and a compound carries its elements' errors in proportion.", "A label such as La1 counts that element's sites, in the structure's order.", "The formation energy is relative to double hcp La, fcc Cu, fcc Ir and O₂ molecules.", "r²SCAN binds monovalent Cu in oxides too weakly against divalent Cu and the metal, by about 0.1 eV for each Cu atom in our test against measurement. So it makes Cu₂O unstable against CuO and Cu, though the real one is stable.", "Its two gaps alone don't show whether spin–orbit coupling has inverted the bands.", "Without a U, r²SCAN can turn an insulating oxide or halide with moments into a metal.", "The magnetic orders were compared without spin–orbit coupling, which is strong on Ir, and can change which is lowest.", "r²SCAN can give a metal moments that are too large, or that the real one lacks, and can choose the wrong order."], "caution": "Some of these results are doubtful; see the notes after them.", "structure": {"cell": {"a": 5.586, "b": 5.826, "c": 7.729, "alpha": 90.16, "beta": 90.07, "gamma": 91.72}, "sites": [["La", "2i", 0.0108, 0.4355, 0.2503], ["La", "2i", 0.4833, 0.937, 0.2507], ["Cu", "1a", 0, 0, 0], ["Cu", "1h", 0.5, 0.5, 0.5], ["Ir", "1b", 0, 0, 0.5], ["Ir", "1e", 0.5, 0.5, 0], ["O", "2i", 0.0918, 0.9815, 0.7523], ["O", "2i", 0.1815, 0.7157, 0.4513], ["O", "2i", 0.2098, 0.6883, 0.045], ["O", "2i", 0.3016, 0.196, 0.4546], ["O", "2i", 0.3074, 0.2089, 0.0495], ["O", "2i", 0.4088, 0.4778, 0.7469]], "relaxed_in": "r²SCAN", "before_relaxation": {"source": "a calculated one from the Open Quantum Materials Database", "space_group": "P-1", "cell": {"a": 5.579, "b": 5.851, "c": 7.695, "alpha": 90.22, "beta": 90.02, "gamma": 92.77}, "sites": [["La", "2i", 0.0097, 0.4358, 0.2496], ["La", "2i", 0.4806, 0.9374, 0.2503], ["Cu", "1a", 0, 0, 0], ["Cu", "1h", 0.5, 0.5, 0.5], ["Ir", "1b", 0, 0, 0.5], ["Ir", "1e", 0.5, 0.5, 0], ["O", "2i", 0.0961, 0.9776, 0.7519], ["O", "2i", 0.1815, 0.716, 0.4493], ["O", "2i", 0.2092, 0.6871, 0.046], ["O", "2i", 0.3016, 0.1997, 0.45], ["O", "2i", 0.3106, 0.202, 0.0484], ["O", "2i", 0.4047, 0.4719, 0.7475]]}}, "values": {"formation_energy_eV_per_atom": -2.296, "energy_above_hull_meV_per_atom": 22, "cohesive_energy_eV_per_atom": 5.89, "band_gap_eV": 0.0, "states_at_fermi_level_per_eV_per_atom": 0.19, "unenhanced_sommerfeld_coefficient_mJ_per_K2_per_mol_of_atoms": 0.45, "density_g_per_cm3": 8.32, "volume_Å3_per_atom": 12.57, "magnetic_order": "ferromagnetic", "kind_of_order_is_decided_in_this_method": true, "net_moment_μB_per_formula_unit": 2.0, "formation_energy_with_spin_orbit_eV_per_atom": -2.312, "band_gap_with_spin_orbit_eV": 0.15, "dimensions_of_bonding": 3, "is_polar": false, "nearest_neighbours_Å": {"Cu–O": 1.98, "Ir–O": 2.0, "La–O": 2.41}, "neighbours": {"La1 and La2": "8 O at 2.41 to 2.74 Å [1 more O at 3.26 to 3.27 Å]", "Cu1 and Cu2": "6 O at 1.98 to 2.24 Å [CuO₆ octahedron, uneven bonds]", "Ir1 and Ir2": "6 O at 2.00 to 2.04 Å [IrO₆ octahedron]", "O1 and O6": "1 Cu at 1.98 to 1.99 Å, 1 Ir at 2.02 Å (Cu–O–Ir 149 to 150°) and 2 La at 2.41 to 2.51 Å", "O2, O3, O4 and O5": "1 Ir at 2.00 to 2.04 Å, 1 Cu at 2.09 to 2.24 Å and 3 La at 2.42 to 2.74 Å"}, "shortest_distances_of_other_pairs_Å": {"La–Cu": 3.19, "La–Ir": 3.19, "Cu–Ir": 3.86, "La–La": 3.88}, "lowest_mixture_of_other_formulas": [{"formula": "La5Ir2O12", "space_group": "C2/m", "share_of_atoms": 0.7, "formation_energy_eV_per_atom": -2.809, "structure_is_from": "Alexandria"}, {"formula": "CuO", "space_group": "C2/c", "share_of_atoms": 0.2, "formation_energy_eV_per_atom": -0.771, "structure_is_from": "the Materials Project"}, {"formula": "La3Ir3O11", "space_group": "Pn-3", "share_of_atoms": 0.089, "formation_energy_eV_per_atom": -2.205, "structure_is_from": "the Materials Project"}, {"formula": "Ir", "share_of_atoms": 0.011}], "energy_above_that_mixture_meV_per_atom": 22}, "notes_on_the_results": {"notes": ["The states at the Fermi level are averaged over about 0.1 eV. Its bands overlap so little that this average may be what gives it most of them, so they and the Sommerfeld coefficient are only rough.", "Through its 8 O, each La shares faces with 1 Cu and 1 Ir, edges with 4 La, 2 Cu and 2 Ir, and corners with 6 La, 1 Cu and 1 Ir. Through its 6 O, each Cu shares faces with 2 La, edges with 4 La, and corners with 2 La and 6 Ir. Through its 6 O, each Ir shares faces with 2 La, edges with 4 La, and corners with 2 La and 6 Cu.", "Another structure of this formula, one built by analogy with a form of La₂CuSnO₆, in space group P2_1/m, lies 6 meV per atom below the crystal. That structure has a formation energy of −2.302 eV per atom and 12.5 Å³ per atom, and is listed with 40 atoms in its primitive cell. On its own mesh of k-points, that structure's gap is 0.2 eV in r²SCAN (a full calculation may find another magnetic order, and a gap that differs by about 1 eV).", "It has no gap, as the valence and conduction bands overlap, by at least 0.05 eV.", "The run with the coupling has a gap of 0.15 eV, and the ground state has none without it, where one under 0.05 eV counts as none. With the coupling, single spins ended up to 46° from their starting order and axis, so its changes include that.", "With spin–orbit coupling, Ir's spin density can point many ways within each atom, and r²SCAN has no unique form for that. The run with it takes the locally collinear form, which follows the spin's direction at each point. The gap and Ir's spin can depend strongly on that choice, and on the code. The projected form, which is our DFT code's default and takes only the spin along one axis, tends to give narrower gaps, and the multicollinear form wider ones. None is known to be the most accurate. We haven't tested this form's energies or densities of states against another code."]}, "run_times": {"relaxation_and_ground_state": ["The learned potential PET-MAD, first guess at the structure, which DFT may not use (20 atoms): 15 s on 4 vCPUs (AMD EPYC).", "Our DFT code, r²SCAN single point, 42 runs: from 12 s (20 atoms, 108 k-points, light settings) to 7.5 min (80 atoms, 112 k-points, spin-polarised) on 16 vCPUs, summing to 35 min.", "Our DFT code, r²SCAN relaxation, 7 runs (spin-polarised): from 70 s (40 atoms, 36 k-points, 10 steps) to 9.6 min (80 atoms, 18 k-points, 19 steps) on 16 vCPUs (AMD EPYC), summing to 33 min.", "Our DFT code, r²SCAN single point, 5 runs (40 atoms, spin-polarised, light settings): from 46 s (54 k-points) to 88 s (60 k-points) on 16 vCPUs (AMD EPYC), summing to 5.8 min.", "Our DFT code, r²SCAN single point with band energies, 4 runs (20 atoms, 448 k-points, spin-polarised): from 66 s (bands at 23 k-points) to 2.3 min (bands at 430 k-points) on 16 vCPUs (AMD EPYC), summing to 6.1 min.", "Our DFT code, r²SCAN single point with band energies (20 atoms, 72 k-points, bands at 18 k-points, with the density of states on a finer mesh, spin-polarised): 84 s on 16 vCPUs (Intel Xeon).", "Our DFT code, r²SCAN+SOC single point with band energies (20 atoms, 72 k-points, bands at 18 k-points, with a search for the band edges over many further k-points, with the density of states on a finer mesh): 18 min on 16 vCPUs (Intel Xeon).", "Together these used 26 vCPU-hours."]}}